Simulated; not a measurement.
{"material": "amorphous SiO₂/largely crystalline HfO₂ with an oxide layer of Ag, at 10.9×10¹⁴ cations/cm²", "family": "thinner and thicker dipole layers between amorphous silica and largely crystalline hafnia", "design": {"dopant": "Ag", "codopant": null, "share": 50, "cations": 12}, "added_cations_1e14_per_cm2": {"Ag": 10.88}, "method": "Learned potentials made this structure. NEP89 quenched the two films, and PET-MAD relaxed them, and then, with every mass set to 25 u, melted the middle of the stack at 5000 K, held it at 3200 K for 4.5 ps, cooled it to 1400 K in 9 ps and then to 100 K, and relaxed it. r²SCAN at 500 eV (PAW, Γ point, dipole correction) then relaxed it for up to 12 steps, towards 0.12 eV/Å. Atoms tagged 0 stayed where the potentials put them, and those tagged 2 moved as one body. The undoped stacks' and crystalline oxides' values were calculated beforehand in the DFT code, with the same PAW files. A threshold shift is the vacuum step of a blank, which is the same stack with a layer of HfO₂, less this stack's. The blank's layer has as many cations as this one. What HSE06 adds to the blank is taken from a blank with eight. No cell was tested for whether bonds still join the silica to the hafnia.", "check_against_measurements": "At this dose the method failed its check. With La, Al and Y, mean shifts from the blank were 0.37 V off, where predicting no shift gives 0.29, though the three came out in the measured order. From the stack with no layer, which wasn't the check's zero, they were 0.20 V off. The measured values were interpolated or scaled from other doses, and the other elements and quantities are unchecked at this one. No measured shift was compared for Ag.", "limits": "There is no silicon channel, gate metal or fixed charge, and the layer was put at the interface by hand. The potentials have no explicit long-range electrostatics. PET-MAD's energies favour large dipoles more than r²SCAN's do, so it probably exaggerates differences between layers. The slab's free faces can set its gap. The melt's height is fixed by an assumed volume for each oxide, which the added thickness mostly repeats.", "note": "This is one small glass. Its step scatters from glass to glass by 0.6 to 1.2 V, depending on the layer, so only the mean of many is a prediction. A state's shares are as the DFT code divides it among the atoms, and another division would give other shares.", "zero_of_the_shifts": "The blank only adds HfO₂ to HfO₂, which should shift nothing, yet its vacuum step lies 0.41 ± 0.05 V from that of the stack with no layer, for an unknown cause. So the zero of these shifts is unsure by about that much, and those from the blank were mostly more negative than the measured ones.", "threshold_shift_of_all_cells_V": {"mean": -1.134, "standard_error": 0.082, "cells": 111, "mean_from_the_stack_with_no_layer": -0.73}, "r2SCAN": {"vacuum_step_hafnia_less_silica_eV": -0.365, "slab_gap_eV": 1.658, "highest_filled_state_shares": {"O": 0.37, "Si": 0.01, "Hf": 0.03, "Ag": 0.6}, "lowest_empty_state_shares": {"O": 0.4, "Si": 0.04, "Hf": 0.02, "Ag": 0.54}, "threshold_shift_V": -1.383, "largest_force_left_eV_per_angstrom": 0.116, "dopants": {"Ag": {"effective_coordination_number": 2.71, "oxygen_bond_angstrom": 2.231, "share_of_its_oxygens_on_Si": 0.43, "share_of_its_oxygens_on_Hf": 0.76}}, "Si_O_Si_bridges": 44, "oxygens_on_one_Si": 8, "O_O_bonds": 0}, "structure_from_the_learned_potentials": {"cell_angstrom": [10.5, 10.5, 30.0], "elements": "O Si O O O Si Si Si Si O O Si O O O O Si O O O O O O Si O Si O O O O O Si O O O O Si O O Si O O Si O Si Si O O O Si Si Si Si O Si Si O Si O O O Si Si O O O O O O O O O O Hf O O O Hf Hf Hf O O O Hf O O O O Hf Hf Hf Hf O Hf Hf O O O O O Hf Hf O O O Hf Hf Hf O O O O O O O Hf O O O O O O O Hf O O Hf Hf Hf O O Hf O O O O Hf O O O O O O Hf Ag Ag Ag Ag O Ag Ag Ag Ag Ag Ag O Ag O O Ag O O", "tags": "100111011111110000011000110101110111101010111000010100011101000001110001222211122121211111112122112221212221222211121112211212122111221122112212111111111111111111", "positions_angstrom": [[4.164, 0.572, 12.636], [4.524, 10.298, 6.068], [1.972, 4.996, 6.614], [3.397, 0.049, 10.113], [6.263, 5.916, 15.853], [2.82, 3.644, 11.903], [3.104, 3.962, 7.184], [10.39, 6.79, 12.572], [5.411, 10.026, 12.552], [0.307, 7.42, 11.122], [2.631, 4.035, 13.479], [0.621, 7.319, 15.362], [2.083, 4.791, 10.96], [7.265, 2.304, 9.973], [4.598, 0.019, 7.706], [3.506, 0.895, 5.405], [0.924, 6.164, 7.079], [7.426, 4.479, 6.461], [9.435, 8.549, 8.778], [0.424, 5.336, 13.086], [6.402, 0.155, 11.401], [1.912, 10.171, 7.01], [0.801, 6.593, 8.649], [9.848, 1.529, 6.412], [1.028, 8.58, 16.275], [0.184, 2.642, 16.32], [3.828, 8.836, 5.844], [8.744, 6.541, 12.52], [4.62, 3.964, 6.517], [1.106, 1.325, 16.056], [4.145, 6.523, 10.366], [10.155, 7.312, 9.588], [3.237, 8.404, 8.363], [2.376, 2.127, 11.576], [7.396, 4.667, 11.049], [4.678, 8.623, 12.055], [2.898, 0.562, 11.603], [7.57, 10.186, 7.661], [6.568, 7.127, 11.261], [2.565, 8.672, 6.888], [8.489, 1.579, 12.205], [9.697, 3.078, 6.819], [7.852, 6.207, 11.174], [6.208, 9.766, 13.903], [5.148, 7.715, 10.804], [2.15, 1.126, 6.288], [9.974, 0.565, 7.726], [9.91, 5.659, 6.696], [6.497, 2.114, 7.048], [3.518, 5.049, 10.167], [7.138, 0.727, 6.478], [7.653, 1.056, 10.933], [8.919, 4.444, 7.167], [8.658, 4.427, 8.786], [4.135, 9.626, 8.991], [7.363, 3.873, 9.634], [5.372, 8.768, 9.595], [1.44, 4.813, 14.269], [6.092, 4.233, 8.664], [1.698, 10.173, 12.19], [2.488, 2.455, 7.184], [8.942, 10.105, 8.544], [6.124, 3.7, 7.12], [1.508, 7.546, 6.405], [8.492, 1.073, 5.633], [9.095, 2.714, 16.105], [8.681, 0.146, 10.045], [8.788, 6.536, 9.934], [3.309, 4.565, 8.65], [6.03, 0.002, 5.532], [0.724, 1.404, 5.555], [4.283, 3.973, 11.198], [3.604, 2.82, 22.777], [5.354, 3.937, 23.058], [0.108, 5.347, 22.576], [5.348, 5.308, 24.527], [2.125, 6.64, 20.314], [7.196, 8.24, 20.103], [9.694, 8.598, 17.458], [7.107, 1.354, 24.168], [7.105, 0.097, 22.586], [5.926, 2.163, 17.221], [1.853, 0.058, 24.54], [7.251, 4.836, 20.399], [7.102, 8.071, 22.769], [7.093, 2.773, 19.822], [0.474, 2.766, 17.943], [0.142, 10.266, 18.282], [0.098, 10.119, 20.3], [3.737, 10.375, 20.474], [0.057, 6.295, 20.474], [5.15, 2.984, 18.825], [3.593, 5.348, 22.577], [5.888, 6.488, 17.689], [8.858, 3.936, 23.061], [8.851, 5.311, 24.528], [1.679, 3.99, 20.954], [4.221, 5.06, 18.564], [8.86, 0.058, 24.538], [5.355, 0.059, 24.541], [5.352, 9.189, 23.068], [3.905, 5.763, 20.45], [3.602, 0.096, 22.584], [8.667, 9.678, 16.258], [0.107, 2.821, 22.779], [3.598, 6.599, 24.162], [1.855, 3.938, 23.065], [0.184, 3.062, 20.038], [0.106, 0.098, 22.58], [0.101, 8.072, 22.772], [5.358, 2.501, 24.588], [1.847, 7.751, 24.592], [5.003, 1.385, 20.172], [9.058, 4.047, 20.986], [7.176, 10.135, 19.183], [3.606, 1.352, 24.168], [9.363, 1.376, 20.405], [7.523, 7.682, 18.173], [1.437, 1.309, 19.989], [1.857, 2.501, 24.595], [5.353, 7.748, 24.59], [10.364, 8.032, 19.41], [10.494, 5.003, 19.034], [7.1, 6.601, 24.157], [5.688, 6.725, 20.07], [7.097, 5.347, 22.572], [1.901, 1.069, 17.999], [8.853, 9.189, 23.064], [0.107, 1.35, 24.168], [4.512, 7.847, 17.247], [3.169, 10.102, 18.56], [7.374, 0.994, 20.562], [7.109, 2.822, 22.774], [8.848, 7.751, 24.589], [3.299, 2.448, 18.169], [1.899, 9.417, 20.992], [1.851, 9.189, 23.065], [3.6, 8.072, 22.778], [6.822, 4.803, 18.463], [5.262, 4.205, 20.91], [1.851, 5.309, 24.539], [8.856, 2.502, 24.595], [8.731, 9.36, 21.015], [0.101, 6.603, 24.162], [10.355, 0.624, 12.188], [1.336, 10.381, 14.418], [2.518, 7.8, 18.299], [8.513, 2.316, 14.159], [5.324, 9.218, 20.938], [8.839, 4.927, 17.241], [7.463, 0.84, 16.68], [8.507, 9.974, 14.112], [5.319, 8.677, 15.475], [7.681, 6.424, 14.449], [2.057, 4.86, 17.955], [8.423, 6.59, 20.541], [5.34, 10.09, 17.804], [9.809, 6.825, 16.197], [0.815, 3.85, 15.393], [6.387, 3.78, 15.922], [1.784, 6.175, 15.118], [0.191, 7.798, 13.815]]}, "structure_after_r2SCAN": {"cell_angstrom": [10.5, 10.5, 30.0], "elements": "O Si O O O Si Si Si Si O O Si O O O O Si O O O O O O Si O Si O O O O O Si O O O O Si O O Si O O Si O Si Si O O O Si Si Si Si O Si Si O Si O O O Si Si O O O O O O O O O O Hf O O O Hf Hf Hf O O O Hf O O O O Hf Hf Hf Hf O Hf Hf O O O O O Hf Hf O O O Hf Hf Hf O O O O O O O Hf O O O O O O O Hf O O Hf Hf Hf O O Hf O O O O Hf O O O O O O Hf Ag Ag Ag Ag O Ag Ag Ag Ag Ag Ag O Ag O O Ag O O", "tags": "100111011111110000011000110101110111101010111000010100011101000001110001222211122121211111112122112221212221222211121112211212122111221122112212111111111111111111", "positions_angstrom": [[4.18, 0.57, 12.611], [4.524, 10.298, 6.068], [1.972, 4.996, 6.614], [3.412, 0.063, 10.096], [6.358, 6.12, 15.735], [2.934, 3.654, 11.877], [3.104, 3.962, 7.184], [10.506, 6.85, 12.53], [5.447, 10.06, 12.49], [0.376, 7.495, 11.077], [2.818, 4.104, 13.435], [0.87, 7.459, 15.264], [2.198, 4.813, 10.952], [7.288, 2.329, 9.941], [4.598, 0.019, 7.706], [3.506, 0.895, 5.405], [0.924, 6.164, 7.079], [7.426, 4.479, 6.461], [9.435, 8.549, 8.778], [0.598, 5.418, 13.021], [6.386, 0.203, 11.311], [1.912, 10.171, 7.01], [0.801, 6.593, 8.649], [9.848, 1.529, 6.412], [1.316, 8.75, 16.105], [0.448, 2.795, 16.226], [3.828, 8.836, 5.844], [8.866, 6.552, 12.498], [4.62, 3.964, 6.517], [1.424, 1.532, 15.915], [4.281, 6.502, 10.334], [10.189, 7.338, 9.584], [3.237, 8.404, 8.363], [2.431, 2.155, 11.566], [7.411, 4.707, 11.048], [4.739, 8.636, 12.016], [2.912, 0.579, 11.586], [7.57, 10.186, 7.661], [6.686, 7.203, 11.23], [2.565, 8.672, 6.888], [8.497, 1.615, 12.165], [9.697, 3.078, 6.819], [7.932, 6.227, 11.185], [6.305, 9.842, 13.802], [5.24, 7.73, 10.778], [2.15, 1.126, 6.288], [9.974, 0.565, 7.726], [9.91, 5.659, 6.696], [6.497, 2.114, 7.048], [3.62, 5.045, 10.145], [7.138, 0.727, 6.478], [7.666, 1.086, 10.906], [8.919, 4.444, 7.167], [8.658, 4.427, 8.786], [4.135, 9.626, 8.991], [7.365, 3.899, 9.641], [5.395, 8.775, 9.552], [1.656, 4.956, 14.192], [6.092, 4.233, 8.664], [1.704, 10.186, 12.129], [2.488, 2.455, 7.184], [8.942, 10.105, 8.544], [6.124, 3.7, 7.12], [1.508, 7.546, 6.405], [8.492, 1.073, 5.633], [9.366, 2.843, 16.001], [8.686, 0.155, 10.034], [8.865, 6.509, 9.934], [3.309, 4.565, 8.65], [6.03, 0.002, 5.532], [0.724, 1.404, 5.555], [4.387, 3.939, 11.13], [3.944, 3.06, 22.628], [5.694, 4.177, 22.909], [0.447, 5.587, 22.427], [5.687, 5.548, 24.378], [2.406, 6.824, 20.236], [7.498, 8.465, 19.962], [9.983, 8.778, 17.356], [7.446, 1.594, 24.018], [7.444, 0.338, 22.436], [6.259, 2.378, 17.08], [2.193, 0.298, 24.39], [7.573, 5.045, 20.254], [7.441, 8.311, 22.619], [7.452, 2.994, 19.667], [0.747, 2.911, 17.836], [0.476, 10.449, 18.138], [0.432, 10.319, 20.16], [4.071, 10.628, 20.334], [0.338, 6.46, 20.341], [5.486, 3.205, 18.676], [3.932, 5.588, 22.427], [6.129, 6.708, 17.598], [9.197, 4.176, 22.912], [9.19, 5.551, 24.379], [2.026, 4.188, 20.805], [4.529, 5.265, 18.435], [9.199, 0.298, 24.388], [5.694, 0.299, 24.392], [5.691, 9.429, 22.919], [4.197, 5.975, 20.31], [3.941, 0.336, 22.435], [9.003, 9.859, 16.124], [0.446, 3.061, 22.629], [3.937, 6.839, 24.012], [2.194, 4.178, 22.915], [0.521, 3.253, 19.914], [0.446, 0.339, 22.431], [0.44, 8.313, 22.622], [5.698, 2.741, 24.438], [2.186, 7.991, 24.442], [5.357, 1.616, 20.031], [9.414, 4.306, 20.836], [7.512, 10.36, 19.026], [3.945, 1.592, 24.018], [9.702, 1.59, 20.267], [7.807, 7.894, 18.035], [1.782, 1.51, 19.845], [2.197, 2.741, 24.446], [5.692, 7.989, 24.44], [10.686, 8.224, 19.286], [10.825, 5.189, 18.878], [7.439, 6.842, 24.008], [5.975, 6.964, 19.93], [7.437, 5.587, 22.423], [2.242, 1.278, 17.856], [9.192, 9.429, 22.915], [0.446, 1.59, 24.019], [4.705, 8.011, 17.195], [3.507, 10.33, 18.426], [7.712, 1.213, 20.41], [7.448, 3.062, 22.625], [9.187, 7.991, 24.439], [3.628, 2.666, 18.015], [2.242, 9.642, 20.842], [2.19, 9.429, 22.916], [3.939, 8.312, 22.628], [7.097, 5.019, 18.324], [5.59, 4.43, 20.76], [2.191, 5.549, 24.389], [9.195, 2.742, 24.445], [9.059, 9.579, 20.862], [0.44, 6.843, 24.012], [10.363, 0.638, 12.169], [1.378, 10.475, 14.371], [2.78, 7.998, 18.298], [8.628, 2.336, 14.125], [5.662, 9.469, 20.792], [9.096, 5.028, 17.136], [7.753, 0.994, 16.56], [8.564, 9.941, 14.015], [5.405, 8.806, 15.386], [7.929, 6.544, 14.495], [2.365, 5.073, 17.781], [8.721, 6.804, 20.373], [5.639, 10.293, 17.643], [10.107, 6.963, 16.161], [1.04, 4.061, 15.36], [6.622, 3.987, 15.745], [2.052, 6.352, 14.949], [0.307, 7.884, 13.739]]}, "run_times": ["melt and quench of 2 cells with the learned potential PET-MAD, 64 runs (162 atoms): 2,714 to 6,648 s each on 4 vCPUs (AMD EPYC, Intel Xeon).", "r²SCAN relaxation, 126 runs (162 atoms): 126 to 1,139 s each on 16 vCPUs (AMD EPYC, Intel Xeon).", "HSE06 single point, 3 runs (162 atoms): 479 to 527 s each on 16 vCPUs (AMD EPYC)."]}